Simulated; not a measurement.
{"formula": "PuRu3B2", "space_group": "P6/mmm", "property": "Bader charges", "method": {"name": "r²SCAN, with Bader's analysis of the density", "program": "our DFT code", "known_error": "In our tests on over 100 crystals, our DFT code's and VASP's mean charges of an element differed by 0.01 e in the median, and by about 0.3 e at most, in perchlorates, where our DFT code's match a calculation with all the electrons."}, "notes": ["A Bader charge is not an oxidation state: in a salt it's usually smaller, and in an alloy it also counts how the atoms share the space.", "Our own script averages the atoms' charges, and gives any maximum of the density on a bond between two like atoms of a non-metal or metalloid to those atoms.", "Electrons between the atoms, as in an electride, count as an atom's unless the density has a maximum there.", "The values leave out spin–orbit coupling.", "The remaining notes are on the crystal's structure and ground state.", "A partly filled 5f shell has several states in r²SCAN, and a calculation can end in one that is up to 0.1 eV per atom above the lowest, with another gap and another ranking of the magnetic orders. In our tests, r²SCAN's volumes for metals with moments on plutonium ran from 6% too small to 10% too large.", "The ground state's moments on plutonium are the spins alone, without the orbital moments that spin–orbit coupling brings. The real moments on plutonium, and their order, may be quite different, and in many such metals they vanish.", "DFT can miss strong correlation in the 5f bands of plutonium, so the real states at the Fermi level may be quite different.", "r²SCAN can give a metal moments that are too large, or that the real one lacks, and can choose the wrong order."], "structure": {"cell": {"a": 5.538, "c": 2.95}, "sites": [["Pu", "1a", 0, 0, 0], ["Ru", "3g", 0.5, 0, 0.5], ["B", "2c", "1/3", "2/3", 0]], "relaxed_in": "r²SCAN", "starting_structure": "a calculated one from the Materials Project"}, "values": {"mean_charges_e": {"Pu": 1.24, "Ru": -0.23, "B": -0.28}, "mean_basin_volumes_Å3": {"Pu": 18.3, "Ru": 14.9, "B": 7.6}}, "ground_state": {"method": "r²SCAN", "program": "our DFT code", "energy_above_hull_meV_per_atom": 0, "magnetic_order": "ferromagnetic"}, "run_times": {"this_property": ["Our DFT code, r²SCAN single point with Bader charges (6 atoms, 1,377 k-points, spin-polarised): 63 s on 4 vCPUs (AMD EPYC)."]}}